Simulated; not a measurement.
{"formula": "Mg3WN4", "space_group": "Pmn2_1", "property": "point defect", "of": {"defect": "interstitial N"}, "method": {"name": "HSE06 supercell at one k-point, with the atoms held where r²SCAN left them after a search in PBEsol, and corrected for its size", "program": "VASP 6.6.1, with our DFT code for the band gap and the permittivities, and pydefect 0.10.1 for the correction", "known_error": "This sort of defect wasn't checked systematically, but donors' levels deeper than 0.1 eV were 0.3 eV from measured ones on average, and anion vacancies' 0.5 eV."}, "notes": ["Charges from +3 to −3 were calculated, in a supercell of 64 atoms whose images lie 10.3 Å apart. There, at one mean-value k-point, away from Γ, VASP relaxed 24 defect structures with PBEsol, and then, with r²SCAN, the best at each charge that the defect held. A relaxation stops, often at its first step in the second functional, once it is predicted to gain under 4 meV more in the first or 8 meV in the second, and that gain is counted. One that runs out of steps may have up to 50 meV left. The size correction (after Kumagai and Oba) uses a static permittivity of 8.0 to 9.9 by axis.", "Each charge's spin was chosen at a k-point that splits degenerate levels, and in PBEsol unless another came close there, so a higher one may be the true one. Only its likeliest places were calculated, so a lower one may have been missed. Only the nearest neighbours are listed, so longer bonds may be left out.", "The remaining notes are on the crystal's structure and ground state.", "The gap in r²SCAN is typically 20 to 30% too narrow, by our tests."], "caution": "Some of these results are doubtful; see the notes after them.", "values": {"host_band_gap_eV": 4.83, "stable_charges": [2, 1, 0, -1, -3], "transition_levels": [{"charges": "+2/+1", "above_valence_band_eV": 0.38, "below_conduction_band_eV": 4.45}, {"charges": "+1/0", "above_valence_band_eV": 1.36, "below_conduction_band_eV": 3.47}, {"charges": "0/-1", "above_valence_band_eV": 2.91, "below_conduction_band_eV": 1.92}, {"charges": "-1/-3", "above_valence_band_eV": 4.15, "below_conduction_band_eV": 0.68}]}, "structure": {"cell": {"a": 6.734, "b": 5.821, "c": 5.243}, "sites": [["Mg", "2a", 0, 0.1622, 0], ["Mg", "4b", 0.2477, 0.3312, 0.4994], ["W", "2a", 0, 0.8295, 0.4911], ["N", "2a", 0, 0.1361, 0.5978], ["N", "2a", 0, 0.8271, 0.1378], ["N", "4b", 0.2308, 0.6772, 0.5986]], "relaxed_in": "r²SCAN", "starting_structure": "a calculated one from the Open Quantum Materials Database"}, "ground_state": {"method": "r²SCAN", "program": "our DFT code", "energy_above_hull_meV_per_atom": 0, "magnetic_order": "none"}, "notes_on_the_results": {"notes": ["VASP then ran HSE06 on seven of the defect's structures and on the perfect cell, with the atoms held. Those are the states that were stable in r²SCAN or might become so, and the hybrid hasn't tested any other charge. The valence-band top is the perfect cell's highest level, moved by r²SCAN's step from its k-point to the true top, and the gap of 4.8 eV is HSE06's by our DFT code. These values leave out spin–orbit coupling, which narrows the ground state's gap by 0.06 eV.", "As the Fermi level rises through the gap, the defect's charge goes from +2 to +1, then 0, then −1, then −3. (+2/+1) lies 0.38 eV above the valence-band top and 4.45 eV below the conduction-band bottom. (+1/0) lies 1.36 eV above the valence-band top and 3.47 eV below the conduction-band bottom. (0/−1) lies 2.91 eV above the valence-band top and 1.92 eV below the conduction-band bottom. (−1/−3) lies 4.15 eV above the valence-band top and 0.68 eV below the conduction-band bottom. It takes more than one electron at once (negative U), and there the charge −2 lies 0.27 eV higher.", "Counting from the valence-band top, the study from r²SCAN's energies, in the same gap, has (+3/+2) at 0.08 eV; (+2/+1) at 0.55 eV; (+1/0) at 1.34 eV; (0/−1) at 2.88 eV; (−1/−3) at 4.07 eV.", "At a charge of −3, it has 5 Mg at 2.10 to 2.14 Å, 1 W at 2.15 Å and 2 N at 2.45 Å. At a charge of −1, it has 1 N at 1.52 Å. At a charge of 0, with one unpaired electron and 81% of the atoms' spin on two N, it has 1 N at 1.40 Å. At a charge of +1, it has 1 N at 1.26 Å. At a charge of +2, with one unpaired electron and 73% of the atoms' spin on two N, it has 1 N at 1.22 Å.", "At a charge of +3, HSE06 leaves a force of 2.4 eV/Å, net of any in the perfect cell, on an atom of a localised state that misses being stable by 0.11 eV, so that state might gain up to some tenths of an eV by relaxing.", "HSE06 often makes so wide a gap too narrow, by a few tenths of an eV or, in the widest, by over 2 eV, so levels may lie further from one edge or both than is given, and one just inside the true gap may be missed."]}, "run_times": {"this_property": ["Our DFT code, r²SCAN single point (16 atoms, 48 k-points): 9 s on 4 vCPUs (Intel Xeon 6975P-C).", "Our DFT code, HSE06 single point with band energies (16 atoms, 36 k-points, bands at 8 k-points): 68 s on 16 vCPUs (AMD EPYC).", "Our DFT code, r²SCAN single point with band energies (16 atoms, 108 k-points, bands at 4 k-points): 16 s on 4 vCPUs (Intel Xeon 6975P-C).", "Our DFT code, r²SCAN DFPT Γ-point phonons, permittivity and Born charges with their ground state (16 atoms, 48 k-points, further k-points of its own for the field's response): 95 s on 4 vCPUs (Intel Xeon Platinum 8488C).", "pydefect, finite-size charge corrections, 34 runs: 2 to 3 s each on 4 vCPUs, summing to 72 s.", "Its runs, timed or not, include those on the perfect crystal, and the semilocal search for the defect's structures."]}}